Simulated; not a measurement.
{"material": "amorphous Zr₈₉Hf₁₁ oxide", "nominal_atomic_percent": {"Hf": 3.67, "O": 66.67, "Zr": 29.67}, "how_its_cells_were_made": "The learned potential PET-MAD-S 1.6 cooled 6 melts of about 100 atoms (starting temperature 3500 to 4000 K) at 76 to 88 K/ps, with its pressure corrected to DFT's, to 45% of their starting temperature, and then to 300 K in a few ps. VASP, in r²SCAN+rVV10 without spin, then relaxed each glass's atoms and volume at 0 K. Springs kept the hot anions from pairing. So fast a quench leaves more disorder than a real glass has, and the composition may really crystallise or unmix.", "cell": "Number 4 of 6. One cell's values scatter about the glass's.", "atoms_in_the_cell": {"Hf": 4, "O": 68, "Zr": 30}, "structure": {"method": "A learned potential's quench, last relaxed in r²SCAN+rVV10 by our DFT code.", "cubic_cell_side_angstrom": 10.848, "positions_angstrom": {"Hf": [[9.58, 4.59, 8.73], [5.06, 3.57, 0.52], [0.44, 3.98, 6.09], [7.05, 6.18, 0.01]], "O": [[7.78, 4.38, 9.96], [0.78, 1.81, 5.89], [9.84, 1.12, 0.54], [0.96, 4.7, 1.84], [4.04, 10.39, 5.17], [0.22, 5.97, 9.49], [10.02, 9.46, 0.48], [3.74, 2.47, 6.03], [2.52, 3.2, 8.6], [2.13, 8.37, 7.15], [4.96, 4.63, 4.3], [5.76, 6.15, 9.23], [10.54, 1.63, 3.25], [6.27, 8.65, 8.03], [4.49, 8.11, 6.3], [7.33, 10.78, 0.2], [5.97, 5.18, 1.23], [5.74, 0.48, 8.61], [2.18, 9.57, 0.1], [8.82, 6.52, 0.92], [4.61, 5.32, 7.0], [10.06, 8.1, 6.58], [1.28, 10.15, 5.29], [6.06, 1.4, 3.82], [10.83, 3.16, 7.91], [8.46, 6.43, 3.68], [9.05, 10.72, 7.54], [4.1, 9.12, 8.95], [4.79, 10.21, 0.8], [3.27, 4.37, 0.42], [5.57, 7.17, 3.49], [3.15, 0.27, 7.42], [5.93, 2.73, 7.02], [2.92, 0.96, 9.85], [8.18, 0.76, 2.81], [1.2, 10.65, 2.07], [5.26, 3.32, 9.4], [6.54, 0.15, 6.2], [6.25, 9.71, 2.93], [1.97, 3.87, 4.55], [0.48, 7.03, 1.0], [7.65, 8.41, 5.32], [1.82, 5.37, 6.74], [9.41, 10.12, 4.49], [6.12, 7.97, 0.39], [9.08, 3.82, 2.04], [1.57, 2.19, 0.86], [0.14, 6.55, 4.02], [10.38, 3.59, 10.34], [2.8, 6.86, 4.43], [10.55, 8.75, 2.86], [6.83, 2.55, 1.13], [8.75, 1.59, 5.6], [3.14, 7.23, 1.19], [8.62, 6.57, 8.96], [2.67, 6.63, 9.14], [0.38, 8.58, 9.06], [3.16, 9.1, 3.0], [7.14, 6.18, 6.67], [8.13, 3.63, 7.55], [10.19, 5.5, 6.95], [4.46, 1.85, 1.39], [8.33, 8.96, 9.41], [7.32, 3.93, 4.65], [2.67, 1.57, 3.28], [0.47, 0.46, 8.95], [10.25, 3.95, 4.31], [8.4, 1.64, 9.33]], "Zr": [[2.07, 5.86, 0.14], [5.54, 2.86, 4.98], [1.17, 2.94, 2.8], [4.32, 7.11, 8.14], [6.18, 0.67, 1.75], [4.95, 10.03, 7.04], [10.36, 0.23, 6.03], [7.32, 10.42, 4.44], [8.74, 2.72, 3.77], [2.85, 0.59, 1.06], [0.78, 6.93, 7.7], [2.11, 9.85, 8.96], [4.05, 2.07, 8.21], [8.06, 7.91, 7.43], [6.11, 9.64, 9.97], [6.76, 6.06, 4.62], [1.07, 2.33, 9.63], [10.13, 5.67, 2.44], [4.85, 8.26, 2.06], [3.26, 5.21, 5.29], [2.85, 8.69, 5.15], [2.57, 1.02, 5.19], [9.91, 7.64, 10.37], [8.65, 2.76, 0.29], [6.38, 4.58, 8.0], [9.68, 7.93, 4.55], [9.42, 10.71, 9.74], [1.54, 8.62, 1.82], [7.66, 1.56, 7.46], [10.05, 10.7, 2.25]]}}, "density": {"method": "The volume that VASP's r²SCAN+rVV10 gave after the learned potential's quench.", "known_error": "It was 4% from the measured density (root mean square) in 45 oxide glasses and dense films.", "g_per_cm3": 5.9}, "thermal_conductivity": {"method": "Calculated by the harmonic theory of Allen and Feldman, in r²SCAN+rVV10 without spin, by our plane-wave PAW DFT code. That relaxed the cell's atoms again at its volume, to 0.003 eV/Å, and found its force constants by perturbation theory, at 500 eV and Γ. They were interpolated to 4×4×4 wavevectors, with the long-ranged forces of the Born charges. A mode's diffusivity sums its couplings to the others by the heat flux, and we gave that sum's delta function a Gaussian's standard deviation of 1.1 meV, which is four spacings of the lower half of the modes. The modes have Bose–Einstein statistics, and the structure is frozen at every temperature. Anharmonicity, the long free paths of sound waves, any electrons' heat and a film's interfaces are left out.", "known_error": "It usually reads low, and it failed its check on films. For about 55 bulk oxide glasses at room temperature, it gave a median 0.8 of the measured value, and 0.65 to 1.1 for eight in ten. About a quarter of those were measured as diffusivities, which we multiplied by our own heat capacities. For 19 oxide and nitride films the median was 0.8 too, but that range was 0.5 to 1.6, and it predicted the changes between one laboratory's films no better than assuming none. In–Zn and In–Ga–Zn oxides read 0.45 to 0.75, and no oxide of Hf or Zr could be checked. Other temperatures are nearly unchecked, and the cold values can be much lower still, as Si₃N₄'s was at 100 K.", "cautions": ["Some of these results are doubtful; see the notes after them."], "at_300_k_w_per_m_k": 1.01, "along_x_y_and_z_at_300_k_w_per_m_k": [1.03, 1.06, 0.918], "by_temperature_w_per_m_k": {"100 K": 0.492, "150 K": 0.692, "200 K": 0.835, "250 K": 0.935, "300 K": 1.01, "400 K": 1.09, "500 K": 1.14, "600 K": 1.17}, "notes_on_the_results": {"cautions": ["In this cell, some interpolated modes away from Γ are imaginary, and are left out.", "In this cell, halving or doubling the Gaussian changes the value at 100 K by 10%."]}}, "dielectric_response": {"method": "Perturbation theory in r²SCAN+rVV10 by our DFT code, on a shifted 2×2×2 mesh, with the ions' part from the harmonic modes at Γ. One soft mode can dominate that part in a cell.", "known_error": "These weren't themselves checked against measurements. In 356 oxide cells both constants were a median 2% above those of a method in VASP, whose static constant erred by about 25% against measured oxides. That one was 1.6 to 1.8 times too high for five of nine films with much La or Zr, and only 0.4 to 0.6 of the four highest measured constants, those of Nb₂O₅, SrTa₂O₆, LaLuO₃ and a bismuth borate.", "electronic_dielectric_constant": 4.66, "static_dielectric_constant": 22.4, "mean_born_charges_e": {"Hf": 4.97, "O": -2.57, "Zr": 5.16}}, "run_times": ["r²SCAN+rVV10 relaxation, perturbation theory with a field and Allen–Feldman sums in our DFT code (102 atoms): 623 s on 16 vCPUs (AMD EPYC)."]}